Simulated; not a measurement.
{"formula": "Hf3Ge2", "space_group": "P4/mbm", "property": "relaxed structure and ground state", "method": {"name": "r²SCAN+rVV10", "program": "dft", "spin_orbit_shift_from": {"band gap": "r²SCAN+rVV10+SOC", "formation energy": "r²SCAN+rVV10+SOC"}, "in_general": "The crystal is relaxed with density functional theory in a plane-wave PAW code, using r²SCAN+rVV10, with spin. That is r²SCAN, a meta-GGA functional, with the nonlocal rVV10 term for dispersion forces. DFT starts from a learned potential's guess (PET-MAD or PET-OMat) where that lies near the starting structure, and from the starting structure too where the guess goes far. A few collinear magnetic orders are tried wherever a moment survives, and the relaxation keeps the starting symmetry unless such an order lowers it. All this is at 0 K, for perfectly ordered crystals, without zero-point energy, spin–orbit coupling or a Hubbard U.", "caveats": ["In tests, the formation energies of hafnium's oxides and nitrides differed by up to 0.07 eV per atom between programs that used the same functional."]}, "structure": {"cell": {"a": 7.096, "c": 3.687}, "sites": [["Hf", "2a", 0, 0, 0], ["Hf", "4h", 0.17, 0.67, 0.5], ["Ge", "4g", 0.3694, 0.8694, 0]], "relaxed_in": "r²SCAN+rVV10", "starting_structure": "a calculated one from the Materials Project", "before_relaxation": {"space_group": "P4/mbm", "cell": {"a": 7.1, "c": 3.701}, "sites": [["Hf", "2a", 0, 0, 0], ["Hf", "4h", 0.17, 0.67, 0.5], ["Ge", "4g", 0.3695, 0.8695, 0]]}}, "values": {"volume_Å3_per_atom": 18.57, "density_g_per_cm3": 12.18, "formation_energy_eV_per_atom": -0.79, "cohesive_energy_eV_per_atom": 6.43, "band_gap_eV": 0.0, "formation_energy_with_spin_orbit_eV_per_atom": -0.792, "band_gap_with_spin_orbit_eV": 0.0, "magnetic_order": "none"}, "notes_on_the_results": {"notes": ["Relaxed Hf₃Ge₂: space group P4/mbm, 10 atoms in the primitive cell, 18.57 Å³ per atom, 12.18 g/cm³", "Neighbours: Hf1 has 4 Ge at 2.78 Å and 10 Hf (8 at 3.22 and 2 at 3.69 Å). Hf2 has 6 Ge (2 at 2.72 and 4 at 2.83 Å) and 5 Hf (4 at 3.22 and 1 at 3.41 Å). Ge has 1 Ge at 2.62 Å and 8 Hf (2 at 2.72, 2 at 2.78 and 4 at 2.83 Å).", "Formation energy: −0.790 eV per atom, from hcp Hf (space group P6_3/mmc) and Ge (space group Fd-3m).", "Magnetism: no moments. No lower state came from starting with parallel or opposed spins. The first, coarse run had moments, which died in the relaxation.", "Band gap (r²SCAN+rVV10): none, so it is a metal. The density of states at the Fermi level, averaged over about 0.1 eV, is 0.61 per eV per atom.", "In r²SCAN+rVV10 it is a metal with spin–orbit coupling and without it. The coupling hardly changes the density of states at the Fermi level.", "In r²SCAN+rVV10 the coupling lowers the formation energy by 0.002 eV per atom, to −0.792."]}, "run_times": {"this_calculation": ["r²SCAN+rVV10 single point, 8 runs (10 atoms): from 8 s (180 k-points, light settings) to 21 s (180 k-points, spin-polarised, light settings) on 4 vCPUs (AMD EPYC), summing to 1.8 min.", "r²SCAN+rVV10 single point, 4 runs (spin-polarised, light settings): from 12 s (10 atoms, 180 k-points) to 27 s (20 atoms, 96 k-points) on 16 vCPUs (Intel Xeon), summing to 83 s.", "r²SCAN+rVV10 relaxation, 2 runs (10 atoms, 192 k-points, spin-polarised, 5 steps): 13 to 42 s each on 16 vCPUs.", "r²SCAN+rVV10 single point with band energies (10 atoms, 224 k-points, bands at 138 k-points): 7 s on 16 vCPUs (AMD EPYC).", "r²SCAN+rVV10 single point with density of states (10 atoms, 108 k-points, 864-point k-mesh for the density of states): 5 s on 16 vCPUs (AMD EPYC).", "r²SCAN+rVV10+SOC single point with density of states (10 atoms, 108 k-points, 864-point k-mesh for the density of states): 33 s on 16 vCPUs (Intel Xeon).", "Together these used 56 vCPU-minutes."]}}